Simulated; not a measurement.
{"formula": "Ti3Co2Zn", "space_group": "P4/mmm", "property": "orbital make-up of the electronic states", "method": {"name": "r²SCAN, with Löwdin's projections of the states", "program": "our DFT code", "known_error": "In our tests on 61 crystals, our DFT code and VASP agreed within 0.05 eV on a centre and 1 point on a share nine times in ten, but another choice of orbitals often changes a share by 10 to 60% of itself, and typically moves a centre by 0.1 eV, or by 0.3 for an early metal's d and 0.7 for a metal's p."}, "notes": ["Our DFT code projects the states on free atoms' orbitals, made orthogonal by Löwdin's method, and our own script averages over energy, so counts and shares are approximate.", "A shell's centre is the mean energy of the middle 80% of its filled states, over all its element's atoms, and its marks are the means around their 10% and 90% points. Its count includes its share of the bonds, so a formally empty shell has one too.", "In our tests against measurement (in arXiv:1505.05245 and arXiv:2007.11150), r²SCAN put the d states of Zn and Cd 1.6 to 3.2 eV too high.", "Energies are from the Fermi level, and states are counted down to −12 eV, or −17 for Ti 3d and Zn 3d. A shell may have gaps between its marks, so its centre is a mean and needn't be a level. Weight in a distant band can pull a mark far out, and the centre too.", "Densities of states are of both spins, and are converged to about 5%, except beside narrow peaks and in dips. Those at the Fermi level are averaged over about 0.1 eV, so beside a steep edge they take in its tail.", "The rest of the states lies in shells that aren't named, such as most elements' outer s, or in no orbital, as between the atoms. Most metals' empty p shells aren't projected on, so their neighbours' counts and shares take in part of that weight.", "The remaining notes are on the crystal's structure and ground state.", "r²SCAN puts the magnetic metals Cr, Fe and Co too low in energy beside many of their compounds, so one that has been made can seem unstable, most of all where that element is among its competing phases.", "r²SCAN can give a metal moments that are too large, or that the real one lacks, and can choose the wrong order."], "values": {"filled_shells": {"Ti 3d": {"electrons_per_atom": 3.0, "centre_eV": -1.9, "lower_mark_eV": -4.1, "upper_mark_eV": -0.3}, "Co 3d": {"electrons_per_atom": 7.8, "centre_eV": -2.55, "lower_mark_eV": -3.9, "upper_mark_eV": -1.4}, "Zn 3d": {"electrons_per_atom": 9.9, "centre_eV": -7.26, "lower_mark_eV": -7.5, "upper_mark_eV": -7.0}}, "states_at_the_fermi_level_per_eV_per_atom": 0.49, "mean_states_per_eV_per_atom_in_ranges_from_the_fermi_level": {"−1.5 to 0 eV": 0.79, "−0.3 to 0 eV": 0.75, "0 to 0.3 eV": 0.5, "0 to 1.5 eV": 1.13}, "shares_at_the_fermi_level_percent": {"Ti 3d": 75, "Co 3d": 13, "the rest": 12}, "states_at_the_fermi_level_per_eV_per_atom_of_its_element": {"Ti 3d": 0.72, "Co 3d": 0.19, "Zn 3d": 0.013}}, "structure": {"cell": {"a": 3.001, "c": 9.326}, "sites": [["Ti", "1a", 0, 0, 0], ["Ti", "2g", 0, 0, 0.3197], ["Co", "2h", 0.5, 0.5, 0.1622], ["Zn", "1d", 0.5, 0.5, 0.5]], "relaxed_in": "r²SCAN", "starting_structure": "a calculated one from the Alexandria database"}, "ground_state": {"method": "r²SCAN", "program": "our DFT code", "energy_above_hull_meV_per_atom": 26, "magnetic_order": "antiferromagnetic"}, "notes_on_the_results": {"notes": ["Within 1.5 eV of the Fermi level the density of states, per eV and atom and averaged over about 0.1 eV, is highest (2.33) at +1.30 eV. Within 1.5 eV of the Fermi level it is lowest (0.44) at +0.05 eV."]}, "run_times": {"this_property": ["Our DFT code, r²SCAN single point with density of states (12 atoms, 432 k-points, 1,936-point k-mesh for the density of states, spin-polarised): 50 s on 16 vCPUs (AMD EPYC)."]}}